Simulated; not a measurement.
{"material": "amorphous SiO₂/largely crystalline HfO₂ with an oxide layer of 75% Zr and 25% Pb", "family": "dipole layers between amorphous silica and largely crystalline hafnia", "design": {"dopant": "Zr", "codopant": "Pb", "share": 25}, "added_cations_1e14_per_cm2": {"Pb": 1.81, "Zr": 5.44}, "method": "Learned potentials made this structure. NEP89 quenched the two films, and PET-MAD relaxed them, and then, with every mass set to 25 u, melted the middle of the stack at 5000 K, held it at 3200 K for 4.5 ps, cooled it to 1400 K in 9 ps and then to 100 K, and relaxed it. r²SCAN at 500 eV (PAW, Γ point, dipole correction) then relaxed it for up to 12 steps, towards 0.12 eV/Å. Atoms tagged 0 stayed where the potentials put them, and those tagged 2 moved as one body. The undoped stacks' and crystalline oxides' values were calculated beforehand in the DFT code, with the same PAW files. A threshold shift is the vacuum step of a blank, which is the same stack with a layer of HfO₂, less this stack's.", "check_against_measurements": "This method missed its check: for six elements, differences between mean shifts were 0.32 V off, where 0.25 was allowed and predicting no change gives 0.44. That supports a large change's direction, and not its size. The other quantities are unchecked. No measured shift was compared for Pb. No measured shift was compared for Zr.", "limits": "There is no silicon channel, gate metal or fixed charge, and the layer was put at the interface by hand. The potentials have no explicit long-range electrostatics. PET-MAD's energies favour large dipoles more than r²SCAN's do, so it probably exaggerates differences between layers. The slab's free faces can set its gap. The melt's height is fixed by an assumed volume for each oxide, which the added thickness mostly repeats.", "note": "This is one small glass. Its step scatters from glass to glass by 0.6 to 1.2 V, depending on the layer, so only the mean of many is a prediction. A state's shares are as the DFT code divides it among the atoms, and another division would give other shares.", "zero_of_the_shifts": "The blank only adds HfO₂ to HfO₂, which should shift nothing, yet its vacuum step lies 0.26 ± 0.05 V from that of the stack with no layer, for an unknown cause. So the zero of these shifts is unsure by about that much, and those from the blank were mostly more negative than the measured ones. This layer's mean shift is negative from the blank and positive from the stack with no layer, so the calculation doesn't show which way it moves a threshold.", "threshold_shift_of_all_cells_V": {"mean": -0.246, "standard_error": 0.059, "cells": 128, "mean_from_the_stack_with_no_layer": 0.019}, "r2SCAN": {"vacuum_step_hafnia_less_silica_eV": -1.034, "slab_gap_eV": 3.733, "highest_filled_state_shares": {"O": 0.95, "Si": 0.0, "Hf": 0.04, "Zr": 0.0, "Pb": 0.0}, "lowest_empty_state_shares": {"O": 0.33, "Si": 0.02, "Hf": 0.0, "Zr": 0.01, "Pb": 0.64}, "threshold_shift_V": -0.389, "largest_force_left_eV_per_angstrom": 0.12, "dopants": {"Pb": {"effective_coordination_number": 2.69, "oxygen_bond_angstrom": 2.32, "share_of_its_oxygens_on_Si": 0.33, "share_of_its_oxygens_on_Hf": 0.5}, "Zr": {"effective_coordination_number": 5.39, "oxygen_bond_angstrom": 2.07, "share_of_its_oxygens_on_Si": 0.24, "share_of_its_oxygens_on_Hf": 0.64}}, "Si_O_Si_bridges": 43, "oxygens_on_one_Si": 10, "O_O_bonds": 0}, "structure_from_the_learned_potentials": {"cell_angstrom": [10.5, 10.5, 29.0], "elements": "O O Si O O O O O O Si Si O Si Si Si O O O Si O O O Si O O O Si Si O O Si O O O Si O Si O O Si O O O O O Si O Si O Si Si O O Si Si Si O O O O O Si O O O O Si Si O O O O Hf Hf O Hf O O Hf O Hf O O Hf Hf O Hf O Hf O O O O O O Hf O O O O O Hf O Hf O O Hf Hf O O Hf O O O O O O O O O Hf O O O O Hf O O Hf Hf Hf O O Hf O Hf Hf O O O O O Hf O O O Zr O Zr Zr O O O Pb O O Zr O Pb O Zr O O Zr O O", "tags": "1000010001111101010001000001111010010001110111011001110010010001001010101112121211112221212222111111221111212121222121221211221211112222222211221111111111111111111111", "positions_angstrom": [[5.218, 4.333, 9.974], [2.27, 1.735, 8.216], [4.449, 5.534, 6.018], [8.019, 7.15, 5.025], [8.524, 3.012, 6.25], [7.686, 1.994, 13.104], [5.318, 6.712, 5.277], [0.569, 9.319, 8.466], [6.514, 10.289, 7.516], [2.821, 0.754, 9.371], [2.019, 8.188, 11.642], [5.793, 8.713, 9.594], [1.165, 1.516, 11.583], [3.028, 1.064, 14.134], [6.81, 8.898, 8.333], [10.396, 1.092, 12.474], [5.598, 1.404, 5.653], [8.337, 9.017, 8.998], [6.651, 0.181, 5.918], [6.735, 7.722, 7.223], [9.37, 0.597, 7.669], [4.971, 2.209, 12.555], [8.494, 4.187, 7.362], [1.124, 5.967, 8.141], [9.398, 8.479, 6.716], [2.342, 7.92, 6.994], [1.857, 1.486, 6.628], [10.034, 3.699, 10.01], [4.09, 1.459, 10.052], [10.444, 5.266, 10.276], [7.521, 2.87, 11.784], [7.057, 4.287, 8.063], [2.383, 6.868, 12.53], [2.818, 5.676, 5.924], [5.484, 4.293, 8.408], [2.571, 4.246, 12.645], [4.62, 2.615, 6.15], [8.17, 0.663, 5.481], [8.886, 5.684, 6.946], [5.146, 8.916, 11.122], [3.511, 8.758, 11.213], [6.995, 6.181, 10.474], [1.88, 10.378, 6.396], [4.632, 5.612, 12.049], [0.766, 2.797, 10.609], [1.218, 6.104, 9.733], [4.791, 5.529, 7.613], [2.995, 5.542, 11.838], [5.536, 10.421, 11.56], [1.972, 9.331, 7.629], [1.638, 6.504, 6.674], [8.813, 3.386, 10.993], [4.475, 0.292, 14.354], [5.947, 5.192, 11.142], [9.27, 1.555, 6.346], [6.573, 7.714, 5.603], [1.207, 7.616, 10.329], [0.367, 1.914, 6.069], [4.869, 4.063, 5.418], [6.657, 2.071, 10.637], [4.868, 2.918, 7.752], [9.285, 6.987, 6.064], [3.149, 9.836, 8.621], [6.7, 4.238, 12.227], [9.59, 3.572, 8.39], [6.321, 9.27, 5.131], [5.253, 1.448, 11.158], [9.541, 9.507, 7.972], [1.664, 0.448, 10.454], [3.066, 2.214, 5.831], [2.614, 5.474, 10.266], [0.346, 6.641, 5.673], [6.967, 7.204, 18.063], [8.301, 4.293, 19.791], [10.113, 3.263, 19.964], [3.161, 0.738, 22.437], [6.691, 0.445, 20.304], [8.411, 9.83, 21.959], [5.033, 9.38, 19.833], [6.659, 7.425, 23.972], [10.079, 1.753, 18.438], [6.544, 3.147, 19.904], [6.572, 5.7, 16.79], [4.872, 4.451, 19.836], [10.16, 5.986, 22.449], [3.157, 4.612, 23.922], [8.414, 3.321, 23.545], [10.359, 8.82, 15.513], [4.912, 8.573, 23.543], [5.004, 7.784, 18.43], [1.412, 7.102, 22.156], [4.909, 1.856, 22.152], [4.911, 7.104, 22.154], [3.158, 9.862, 23.905], [10.213, 8.431, 20.264], [8.505, 9.549, 19.901], [1.821, 0.12, 14.796], [3.036, 8.087, 16.514], [6.858, 8.462, 16.448], [6.87, 8.414, 19.869], [10.159, 7.424, 23.971], [3.161, 5.985, 22.449], [1.45, 2.693, 18.322], [1.416, 4.256, 19.822], [10.214, 5.687, 20.404], [10.277, 0.511, 20.1], [6.66, 5.988, 22.446], [3.255, 1.685, 18.698], [10.164, 2.171, 23.965], [1.349, 5.693, 18.369], [8.411, 8.576, 23.544], [3.084, 0.511, 20.353], [8.416, 4.58, 21.966], [1.415, 1.856, 22.147], [1.406, 9.828, 21.958], [1.983, 0.15, 18.121], [6.663, 9.868, 23.915], [3.175, 5.77, 20.315], [4.916, 9.829, 21.959], [10.165, 4.614, 23.923], [1.47, 9.602, 19.874], [3.161, 2.168, 23.972], [6.56, 5.669, 20.194], [0.97, 9.024, 12.531], [4.906, 4.578, 21.966], [4.91, 3.321, 23.547], [10.236, 0.529, 16.776], [6.661, 4.615, 23.917], [3.092, 7.013, 18.435], [6.636, 1.589, 18.519], [6.394, 1.23, 14.436], [3.238, 3.186, 20.067], [8.409, 7.105, 22.154], [10.163, 0.737, 22.439], [6.661, 2.174, 23.968], [1.411, 8.572, 23.543], [6.661, 0.739, 22.44], [3.163, 7.422, 23.975], [10.16, 9.866, 23.914], [8.412, 1.856, 22.152], [8.293, 0.316, 18.364], [5.825, 3.033, 15.023], [1.413, 3.32, 23.545], [1.411, 4.576, 21.964], [6.964, 0.901, 16.322], [4.315, 5.301, 15.0], [10.213, 6.913, 18.841], [1.211, 8.247, 18.244], [1.479, 9.449, 16.529], [10.396, 10.114, 13.82], [4.927, 2.823, 17.953], [4.91, 0.314, 18.439], [8.549, 5.789, 18.438], [4.897, 7.908, 15.129], [8.361, 2.849, 18.2], [3.164, 2.512, 14.855], [8.449, 9.839, 16.413], [8.404, 10.216, 14.369], [8.042, 7.689, 11.528], [4.175, 5.287, 18.056], [4.219, 3.758, 13.681], [3.148, 8.453, 19.949], [2.436, 1.418, 12.631], [5.234, 4.392, 16.503], [8.806, 8.342, 18.081], [5.975, 8.035, 12.18]]}, "structure_after_r2SCAN": {"cell_angstrom": [10.5, 10.5, 29.0], "elements": "O O Si O O O O O O Si Si O Si Si Si O O O Si O O O Si O O O Si Si O O Si O O O Si O Si O O Si O O O O O Si O Si O Si Si O O Si Si Si O O O O O Si O O O O Si Si O O O O Hf Hf O Hf O O Hf O Hf O O Hf Hf O Hf O Hf O O O O O O Hf O O O O O Hf O Hf O O Hf Hf O O Hf O O O O O O O O O Hf O O O O Hf O O Hf Hf Hf O O Hf O Hf Hf O O O O O Hf O O O Zr O Zr Zr O O O Pb O O Zr O Pb O Zr O O Zr O O", "tags": "1000010001111101010001000001111010010001110111011001110010010001001010101112121211112221212222111111221111212121222121221211221211112222222211221111111111111111111111", "positions_angstrom": [[5.216, 4.32, 9.972], [2.27, 1.735, 8.216], [4.449, 5.534, 6.018], [8.019, 7.15, 5.025], [8.524, 3.012, 6.25], [7.74, 1.94, 13.009], [5.318, 6.712, 5.277], [0.569, 9.319, 8.466], [6.514, 10.289, 7.516], [2.835, 0.756, 9.362], [2.047, 8.206, 11.608], [5.796, 8.721, 9.594], [1.261, 1.572, 11.581], [3.156, 0.945, 14.052], [6.81, 8.898, 8.333], [10.534, 1.188, 12.542], [5.598, 1.404, 5.653], [8.338, 9.013, 8.991], [6.651, 0.181, 5.918], [6.735, 7.722, 7.223], [9.37, 0.597, 7.669], [5.005, 2.297, 12.443], [8.494, 4.187, 7.362], [1.124, 5.967, 8.141], [9.398, 8.479, 6.716], [2.342, 7.92, 6.994], [1.857, 1.486, 6.628], [10.092, 3.696, 9.99], [4.124, 1.454, 10.001], [10.46, 5.27, 10.27], [7.573, 2.854, 11.717], [7.057, 4.287, 8.063], [2.44, 6.908, 12.516], [2.818, 5.676, 5.924], [5.484, 4.293, 8.408], [2.504, 4.284, 12.711], [4.62, 2.615, 6.15], [8.17, 0.663, 5.481], [8.886, 5.684, 6.946], [5.162, 8.952, 11.123], [3.525, 8.823, 11.21], [6.926, 6.224, 10.453], [1.88, 10.378, 6.396], [4.645, 5.526, 12.086], [0.862, 2.835, 10.583], [1.249, 6.09, 9.734], [4.791, 5.529, 7.613], [3.006, 5.538, 11.872], [5.587, 10.456, 11.526], [1.972, 9.331, 7.629], [1.638, 6.504, 6.674], [8.904, 3.311, 10.97], [4.635, 0.245, 14.232], [5.955, 5.169, 11.142], [9.27, 1.555, 6.346], [6.573, 7.714, 5.603], [1.269, 7.61, 10.29], [0.367, 1.914, 6.069], [4.869, 4.063, 5.418], [6.704, 2.084, 10.552], [4.868, 2.918, 7.752], [9.285, 6.987, 6.064], [3.149, 9.836, 8.621], [6.825, 4.251, 12.158], [9.59, 3.572, 8.39], [6.321, 9.27, 5.131], [5.299, 1.477, 11.09], [9.541, 9.507, 7.972], [1.686, 0.468, 10.458], [3.066, 2.214, 5.831], [2.627, 5.445, 10.298], [0.346, 6.641, 5.673], [7.184, 7.113, 17.95], [8.544, 4.199, 19.634], [10.344, 3.154, 19.797], [3.394, 0.651, 22.279], [6.919, 0.35, 20.144], [8.644, 9.742, 21.8], [5.251, 9.303, 19.679], [6.893, 7.337, 23.813], [10.315, 1.672, 18.256], [6.796, 3.06, 19.782], [6.748, 5.745, 16.524], [5.106, 4.347, 19.694], [10.394, 5.898, 22.29], [3.39, 4.524, 23.764], [8.647, 3.234, 23.386], [10.461, 8.756, 15.43], [5.145, 8.485, 23.384], [5.219, 7.715, 18.28], [1.645, 7.014, 21.998], [5.143, 1.769, 21.993], [5.144, 7.016, 21.995], [3.392, 9.774, 23.747], [10.432, 8.32, 20.129], [8.736, 9.454, 19.758], [2.006, -0.075, 14.632], [3.221, 8.001, 16.382], [7.047, 8.438, 16.369], [7.088, 8.335, 19.732], [10.392, 7.336, 23.813], [3.394, 5.897, 22.29], [1.68, 2.63, 18.164], [1.648, 4.167, 19.666], [10.429, 5.578, 20.238], [10.51, 0.414, 19.93], [6.893, 5.901, 22.287], [3.47, 1.606, 18.543], [10.398, 2.084, 23.807], [1.58, 5.611, 18.222], [8.644, 8.488, 23.385], [3.3, 0.424, 20.184], [8.649, 4.493, 21.807], [1.648, 1.768, 21.988], [1.64, 9.74, 21.8], [2.149, 0.083, 17.958], [6.896, 9.78, 23.756], [3.402, 5.675, 20.162], [5.15, 9.741, 21.801], [10.399, 4.526, 23.764], [1.683, 9.517, 19.728], [3.394, 2.081, 23.813], [6.783, 5.596, 20.0], [0.943, 9.027, 12.437], [5.14, 4.49, 21.808], [5.144, 3.233, 23.388], [10.436, 0.514, 16.518], [6.895, 4.527, 23.758], [3.314, 6.935, 18.301], [6.867, 1.51, 18.383], [6.526, 1.151, 14.375], [3.462, 3.089, 19.914], [8.643, 7.017, 21.996], [10.396, 0.649, 22.28], [6.894, 2.087, 23.809], [1.644, 8.484, 23.384], [6.894, 0.651, 22.281], [3.397, 7.334, 23.816], [10.394, 9.778, 23.755], [8.646, 1.768, 21.993], [8.548, 0.246, 18.223], [5.886, 2.944, 14.914], [1.647, 3.233, 23.386], [1.644, 4.489, 21.805], [7.138, 0.868, 16.249], [4.358, 5.178, 14.993], [10.428, 6.815, 18.685], [1.41, 8.168, 18.107], [1.637, 9.347, 16.401], [10.46, 10.132, 13.781], [5.168, 2.774, 17.851], [5.125, 0.242, 18.287], [8.762, 5.692, 18.266], [5.098, 7.739, 15.068], [8.593, 2.776, 18.036], [3.204, 2.339, 14.891], [8.614, 9.75, 16.32], [8.478, 10.156, 14.268], [8.031, 7.686, 11.52], [4.433, 5.225, 17.93], [4.128, 3.648, 13.7], [3.366, 8.372, 19.798], [2.575, 1.444, 12.579], [5.474, 4.334, 16.385], [9.022, 8.255, 17.952], [5.962, 8.062, 12.194]]}, "run_times": ["melt and quench of 2 cells with the learned potential PET-MAD, 64 runs (166 atoms): 2,293 to 5,320 s each on 4 vCPUs (AMD EPYC, Intel Xeon).", "r²SCAN relaxation, 128 runs (166 atoms): 128 to 1,080 s each on 16 vCPUs (AMD EPYC, Intel Xeon).", "HSE06 single point, 4 runs (166 atoms): 468 to 737 s each on 16 vCPUs (AMD EPYC, Intel Xeon)."]}